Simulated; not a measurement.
{"title": "A matched pair for the selective deposition of Ru: Ru(EtCp)₂, with no inhibitor, on Ru(0001) and on hydroxylated SiC", "precursor": "Ru(EtCp)₂ [bis(ethylcyclopentadienyl)ruthenium]", "co-reactant": "H₂ [hydrogen]", "series": ["Selective deposition: each precursor, with no inhibitor, on two surfaces. The first is bare Ru(0001), and the second is 4H-SiC(0001), with one OH on each top Si atom", "Selective deposition: Ru(EtCp)₂ [bis(ethylcyclopentadienyl)ruthenium], with no inhibitor, on two surfaces. The first is bare Ru(0001), and the second is each member in turn"], "method": "Plane-wave PAW DFT, on periodic slabs. Learned potentials quenched any glass and proposed the poses and paths, and r²SCAN+rVV10 refined the lowest, so it gives the structures, bond lengths and charges. The other functionals' energies are single points on those structures, with hybrids only where the slab has a gap. A lower pose or path may exist, and only a few sorts of first reaction were searched.", "known_errors": "Such calculations failed our test of whether they predict a measured selectivity. A kinetic rule, which we fixed beforehand, turned their energies into a call of growth on one surface, on the other, or with no selectivity. It was right for 22 of 50 published cases (44%), where always saying “no selectivity” is right for 25. Of the 25 selective cases it got 6 and had 3 backwards, and it called 9 of the other 25 selective. Where all the functionals agreed it was right for 19 of 38. On 24 further cases it got 11, as does that same guess. This tests the slabs, the energies and that rule together, and says nothing of any one energy's accuracy. The simpler comparisons of rates that are given here weren't tested themselves, and neither they nor the methods' agreement should be read as a forecast of whether or where a film grows. Each surface is one small, ideal patch, which is taken to stay as it is. A rate is that of the most reactive site that was found, however scarce, so a face with few such sites can seem as reactive as one with many. Steps, grain boundaries, dirt, later reactions, the precursor's decomposition in the gas and the growth of nuclei are left out, so a ratio of first steps' rates isn't a film's selectivity. This method's transition states missed our check against measurements: r²SCAN+rVV10 put 18 of 19, mostly of small molecules on silicon and metals, lower against the gas than experiments do, and was off by 0.38 eV on average (76% of their mean size, or 3.7 decades in a rate at 250 °C), and rev-vdW-DF2 by 0.30 eV (59%). A second check judged r²SCAN+rVV10's mean errors by pass marks that we fixed beforehand. Its measurements are mostly of small molecules, and its desorptions mostly of weakly bound ones, near 200 K. The 55 free-energy barriers to desorption from metals were 22% off, mostly too high, which passes, but is no better than guessing one value for all (rev-vdW-DF2 was 30% off, mostly too low, and misses). Without Au and Ag r²SCAN+rVV10's error is 32%, which would miss. The 31 on bare oxides and graphite were 18% off, which passes (rev-vdW-DF2 was 29% off, and misses). The 20 prefactors of desorption were 1.5 decades off, mostly too high, which only just passes, but is no better than guessing one value for all. The 16 free-energy barriers to a first reaction on metals were 26% off, mostly too low, which misses (rev-vdW-DF2 was 26% off, mostly too low, and misses). The 14 free-energy barriers to a layer's decomposition on metals were 51% off, mostly too high, which misses, and is no better than guessing one value for all (rev-vdW-DF2 was 50% off, and misses). The worst was four times too high, in a perfect layer that left its fragments no free site, and 3 more layers gave no value. The 10 chances that a precursor reacts at a collision were 4.2 decades off, too high in 8, which misses, and is no better than guessing one value for all (rev-vdW-DF2 was 4.0 decades off, too high in 8, and misses). About half of those references are our estimates from the dose that saturates a face, whereas the calculation is for its best site. The 12 chances that H₂ or CH₄ reacts at a collision with a metal were 1.6 decades off, too high in 12, which passes (rev-vdW-DF2 was 1.0 decades off, too high in 10, and passes). The 43 full layers' densities were 27% off, which misses. On metals the outcome was right for 42 of 43 molecules that react on heating, and 18 of 27 that leave whole, which misses. Another 5 of its slowest cases hadn't ended. No rate was checked for a precursor of Mo, Ru or Hf, on a native oxide, or for any precursor on a layer.", "definitions": "Energies are electronic ones, in eV, with no zero-point term. A binding energy, a top and a reaction energy count from the surface and the molecule apart, and are negative where they lie lower. A reaction's top is its highest saddle, or what stands in for one, and its products may lie higher still. Its barrier is that top above the whole molecule's bound state, as it's given. No barrier was searched between that state and the gas or a path's start, so the desorption barrier is taken as the binding's size. A reaction's values are those of the site where its path was followed, and its product may lie lower at another. A table of the fastest reaction's rates takes each method's own fastest at each temperature. A star marks what is bound to the surface, and ·H a molecule or ligand that has taken up a hydrogen.", "rates": {"about": "Rates are by transition-state theory, from each named method's energies on r²SCAN+rVV10's structures, with a value for each temperature. The spread is the range of the methods' logarithms. rev-vdW-DF2 and optB88-vdW are close kin, so their agreement shows little. Gases are ideal, with their translation, rigid rotation, symmetry number and spin. Calculated vibrations are r²SCAN+rVV10's harmonic ones, of the whole molecule and of the surface's light atoms that it engages. A small imaginary one counts as real, and any under 50 cm⁻¹ is raised to that. Estimated vibrations come from a rule of ours, which turns a gas's rigid motions into soft vibrations and is fitted to calculated ones, so their prefactors are only typical ones. On 919 calculated states, most of them outside that fit, it misses the free energy's thermal part by 12% on average (about 13-fold in a rate at 280 °C), and by far more with bulky ligands, so it's shifted to match a like calculated state where there is one. Every site is taken to cover 0.2 nm², to match the calculated one, to ignore its neighbours and to trap each molecule that strikes it while it's empty. Desorption follows from that by detailed balance. “At once” marks a constant over kT/h, about 10¹³ s⁻¹, where this theory fails and no spread is given. A reaction's rate is how fast an unreacted site is converted for good, if that were its only reaction. A product can fall back until its by-product leaves, or until a further step uses it up, which is assumed to take a second. Only the time that a site spends unreacted is counted, so a rate can exceed that step's. An H atom that splits off an arriving molecule on a metal is assumed not to return. The rate includes the wait for a molecule, so it can't exceed the collisions, and methods that all reach that limit may still differ on the barrier. Tunnelling, other conformers and a weakly bound molecule's free gliding are left out, so the spread isn't the whole error. These are single steps on an ideal face, and not rates of growth.", "celsius": [150, 250, 350], "pressures_Pa": {"precursor": 10, "co-reactant": 100}}, "surfaces": {"Ru(0001)": {"is": "bare Ru(0001)", "work_function_eV": {"r²SCAN+rVV10": 5.15}}, "hydroxylated SiC": {"is": "4H-SiC(0001), with one OH on each top Si atom", "note": "The full, ordered layer is an idealised ending. It ends on a hexagonally stacked bilayer, which is one of this polytype's two sorts of terrace.", "slab's_band_edges_from_the_vacuum_eV": {"r²SCAN+rVV10": {"highest_filled": -5.78, "lowest_empty": -3.0}, "HSE06-D3(BJ)": {"highest_filled": -6.28, "lowest_empty": -2.91}}}}, "precursor_on_the_clean_surfaces": {"Ru(0001)": {"cell": "1.01 nm², 64 atoms before the gas, 3×3 k-points and 510 eV", "doubts": ["Some of these results are doubtful; see the notes after them."], "whole_molecule": {"held_by": "3 bonds between its Ru and the face's Ru and 5 bonds between its C and the face's Ru", "shortest_distances_Å": {"its Ru to the face's Ru": 2.56, "its C to the face's Ru": 2.14}, "its_most_stretched_bond": "Ru–C, by 114%", "bader_charge_of_the_bound_molecule_e": -0.38, "binding_energy_eV": {"r²SCAN+rVV10": -3.15, "rev-vdW-DF2": -2.7, "optB88-vdW": -2.62, "spread": "0.53 eV (17%)"}, "vibrations": "calculated", "desorption": {"log10_prefactor_per_second_at_250_C": 18.1, "log10_rate_constant_per_second": {"r²SCAN+rVV10": [-20.3, -13.0, -8.0], "rev-vdW-DF2": [-15.0, -8.6, -4.3], "optB88-vdW": [-14.0, -7.9, -3.7], "spread": [6.3, 5.1, 4.3]}}}, "fastest_reaction_by_r²SCAN+rVV10_at_250_C": {"equation": "Ru(EtCp)₂ → C₁₄H₁₇Ru* + H*, by C–H scission", "doubts": ["Its top is the highest structure on the lowest way through all that DFT's search calculated, and may be no true saddle.", "Some of these results are doubtful; see the notes after them."], "sort": "scission of one of its C–H bonds", "lengths_at_its_top_Å": {"C–H, parting": 1.44}, "bader_charge_of_the_gas's_atoms_at_its_end_e": -0.59, "barrier_eV": {"r²SCAN+rVV10": 0.21, "rev-vdW-DF2": 0.18, "optB88-vdW": 0.22, "spread": "0.04 eV (19%)"}, "reaction_energy_eV": {"r²SCAN+rVV10": -3.94, "rev-vdW-DF2": -3.44, "optB88-vdW": -3.31, "spread": "0.63 eV (16%)"}, "vibrations": "calculated", "log10_prefactor_per_second_at_250_C": 13.0, "notes_on_the_results": {"doubts": ["An approximate top stands in for its transition state, so its rate is rough.", "On its path the molecule comes near its periodic image, so the values include that contact."]}}, "log10_rate_of_the_fastest_reaction_per_site_per_second": {"r²SCAN+rVV10": [4.2, 4.1, 4.1], "rev-vdW-DF2": [4.2, 4.1, 4.1], "optB88-vdW": [4.2, 4.1, 4.1], "spread": [0.0, 0.0, 0.0]}, "other_reactions": [{"equation": "Ru(EtCp)₂ → Ru(EtCp)* + EtCp*", "no_result": "DFT followed it, but its top, its product or its rate was unsound, so its values are left out. As calculated it wasn't clearly faster than those that are given, though it might be."}], "notes_on_the_results": {"doubts": ["The bound molecule comes within 2.3 Å of its periodic image, so its energy includes that contact.", "The bound molecule has a bond far longer than in the gas (Ru–C, by 114%), so it's only loosely called whole. Its binding, and the barriers that count from it, are those of a molecule that has already opened or partly come apart."]}}, "hydroxylated SiC": {"cell": "0.98 nm², 132 atoms before the gas, 1×1 k-points and 540 eV", "whole_molecule": {"held_by": "no bond or hydrogen bond, going by distances", "shortest_distances_Å": {"its H to the face's O": 2.32}, "bader_charge_of_the_bound_molecule_e": 0.02, "binding_energy_eV": {"r²SCAN+rVV10": -0.79, "rev-vdW-DF2": -0.7, "optB88-vdW": -1.03, "HSE06-D3(BJ)": -0.84, "ωB97M-V": -0.89, "spread": "0.33 eV (42%)"}, "vibrations": "calculated", "desorption": {"log10_prefactor_per_second_at_250_C": 17.5, "log10_rate_constant_per_second": {"r²SCAN+rVV10": [9.4, 10.9, 12.0], "rev-vdW-DF2": [10.5, 11.8, 12.7], "optB88-vdW": [6.6, 8.7, 10.1], "HSE06-D3(BJ)": [8.8, 10.5, 11.6], "ωB97M-V": [8.2, 10.0, 11.2], "spread": [3.9, 3.1, 2.6]}}}, "fastest_reaction_by_r²SCAN+rVV10_at_250_C": {"equation": "O–H* + Ru(EtCp)₂ → O–Ru(EtCp)* + EtCpH", "doubts": ["Some of these results are doubtful; see the notes after them."], "sort": "exchange of its EtCp with the face's O–H", "lengths_at_its_top_Å": {"O–H, parting": 2.34, "H–C, forming": 1.09, "Ru–O, forming": 2.43}, "barrier_eV": {"r²SCAN+rVV10": 2.78, "rev-vdW-DF2": 2.76, "optB88-vdW": 2.66, "HSE06-D3(BJ)": 3.01, "ωB97M-V": 2.98, "spread": "0.35 eV (13%)"}, "reaction_energy_with_the_by_product_in_the_gas_eV": {"r²SCAN+rVV10": 1.5, "rev-vdW-DF2": 1.56, "optB88-vdW": 1.28, "HSE06-D3(BJ)": 1.53, "ωB97M-V": 1.46, "spread": "0.28 eV (19%)"}, "desorption_barrier_of_the_by_product_eV": "The products lie under 0.1 eV higher apart than where the path ended, which may be a strained state.", "vibrations": "calculated", "log10_prefactor_per_second_at_250_C": 11.5, "notes_on_the_results": {"doubts": ["A stretch of its way has no located saddle, and a higher one may lie there.", "One of its bonds parts where no saddle was located, so its saddle is that of another stage.", "On its path the molecule comes near its periodic image, so the values include that contact."]}}, "log10_rate_of_the_fastest_reaction_per_site_per_second": {"r²SCAN+rVV10": [-26.9, -22.1, -18.9], "rev-vdW-DF2": [-27.8, -22.9, -19.6], "optB88-vdW": [-22.7, -18.7, -16.1], "HSE06-D3(BJ)": [-29.1, -24.0, -20.5], "ωB97M-V": [-28.1, -23.2, -19.8], "spread": [6.4, 5.3, 4.4]}}}, "co_reactant_on_the_clean_surface": {"Ru(0001)": {"cell": "1.01 nm², 64 atoms before the gas, 3×3 k-points and 510 eV", "doubts": ["Some of these results are doubtful; see the notes after them."], "whole_molecule": {"held_by": "2 bonds between its H and the face's Ru", "shortest_distances_Å": {"its H to the face's Ru": 1.7}, "its_most_stretched_bond": "H–H, by 28%", "bader_charge_of_the_bound_molecule_e": -0.07, "binding_energy_eV": {"r²SCAN+rVV10": -0.68, "rev-vdW-DF2": -0.51, "optB88-vdW": -0.43, "spread": "0.25 eV (37%)"}, "vibrations": "calculated", "desorption": {"log10_prefactor_per_second_at_250_C": 14.7, "log10_rate_constant_per_second": {"r²SCAN+rVV10": [7.1, 8.5, 9.5], "rev-vdW-DF2": [9.1, 10.2, 10.9], "optB88-vdW": [10.1, 11.0, 11.6], "spread": [3.0, 2.5, 2.1]}}}, "fastest_reaction_by_r²SCAN+rVV10_at_250_C": {"equation": "H₂ → H* + H*", "doubts": ["Some of these results are doubtful; see the notes after them."], "sort": "scission of its H–H bond", "lengths_at_its_top_Å": {"H–H, parting": 1.17}, "bader_charge_of_the_gas's_atoms_at_its_end_e": -0.56, "barrier_eV": {"r²SCAN+rVV10": 0.02, "rev-vdW-DF2": 0.03, "optB88-vdW": 0.04, "spread": "0.02 eV"}, "top_eV": {"r²SCAN+rVV10": -0.66, "rev-vdW-DF2": -0.48, "optB88-vdW": -0.38, "spread": "0.28 eV (42%)"}, "reaction_energy_eV": {"r²SCAN+rVV10": -1.38, "rev-vdW-DF2": -1.17, "optB88-vdW": -1.04, "spread": "0.34 eV (25%)"}, "vibrations": "calculated", "notes_on_the_results": {"doubts": ["By r²SCAN+rVV10 at 250 °C its H could return within a second, so its rate holds only if that H is carried off."]}}, "log10_rate_of_the_fastest_reaction_per_site_per_second": {"r²SCAN+rVV10": [6.3, 6.2, 6.2], "rev-vdW-DF2": [6.3, 6.2, 6.2], "optB88-vdW": [6.3, 6.2, 6.2], "spread": [0.0, 0.0, 0.0]}, "notes_on_the_results": {"doubts": ["The bound molecule has a bond far longer than in the gas (H–H, by 28%), so it's only loosely called whole."]}}}, "comparison": {"about": "These are calculated steps on ideal slabs, and no forecast of whether or where a film grows, even where the methods agree. A rule that we built on such steps called 22 of 50 published cases of selective deposition rightly (44%), where always saying “no selectivity” gets 25. What follows comes from the same states as the rates above. The precursor's uptake is how often an empty site gains it for at least a second. Where the bound molecule stays that long, every collision is assumed to count, less any that a calculated saddle before that state turns back. Otherwise it's the collisions times the chance of its likeliest reaction that leaves its central atom there. It has a range where a product can fall back or carry that atom off, or where the whole molecule, if it ignored its neighbours, would fill most sites but leaves within a second, as the further step that uses that state up takes a second or no time. Where r²SCAN+rVV10 has a by-product leave within that second, its calculated exit is the further step, and gives no range.", "log10_of_the_precursor's_uptake_on_Ru(0001)_over_that_on_hydroxylated SiC": {"r²SCAN+rVV10": [31.0, 26.3, 23.0], "rev-vdW-DF2": [32.0, 27.0, 23.7], "optB88-vdW": [26.8, 22.9, 20.2], "spread": [5.2, 4.1, 3.5]}, "at_250_C": "By r²SCAN+rVV10, on Ru(0001) the precursor binds by 3.2 eV and stays, and is assumed to be taken up at every collision, which is an upper limit, as any barrier on its way in is left out. On Ru(0001) its bound state already has a bond far longer than in the gas, and so is partly reacted. On hydroxylated SiC the precursor is taken up by reacting (O–H* + Ru(EtCp)₂ → O–Ru(EtCp)* + EtCpH), at under 10^-10 s⁻¹. On hydroxylated SiC part of that reaction's way has no calculated top, so the rate may be too high. Its calculated uptake is at least tenfold faster on Ru(0001) by all 3 methods."}}